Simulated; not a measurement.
{"material": "amorphous Si₅₈H₂₂C₂₀ at 1.937 g/cm³", "family": "covalent amorphous films", "design": {"base": "Si", "second": "H", "second_percent": 22, "third": "C", "third_percent": 20, "fourth": null, "fourth_percent": 0, "packing": 84}, "nominal_atomic_percent": {"C": 20.0, "H": 22.0, "Si": 58.0}, "method": "One cell of this glass, which learned potentials quenched from the melt and DFT then relaxed. One cell's values scatter about the glass's. Springs hindered gas molecules from forming while it was hot, and where there is Si they also hinder any O from bonding to C or H. The density is an input. So fast a quench leaves far more dangling bonds than a real film has, and the composition may really crystallise or unmix. VASP then calculated the cells in r²SCAN+rVV10 at one k-point, without spin. A cell counts as relaxed if no force is over 0.15 eV/Å. A learned potential proposes how the ions follow a strain or a field, and directions in which it slides are pinned. That can leave one cell's modulus a fifth too high. The moduli are Voigt's averages, an upper bound. Neighbours are counted within 0.4 Å of the sum of their covalent radii but not across four-membered rings, and their means are over the atoms other than hydrogen. The mean bond length averages each kind of bond's median, and leaves out bonds to hydrogen. The formation energy is from the elements' crystals and molecules, whose runs had their own cutoff and k-meshes, with no correction. The electrons' responses are plain r²SCAN's. The spectrum is of independent electrons on a finer mesh, with the empty bands raised by HSE06's shift. The index is at 633 nm, from ε∞ in a finite field, with that spectrum's dispersion. A defect's absorption can pull a cell's index below √ε∞.", "check_against_measurements": {"summary": "Against measurements on deposited films, at their measured densities, this method's mean error, and its root-mean-square error in a change, were: Young's modulus 15% high and 31% (9 cases, and 4 with no value); index 31% high and 76% (10 cases, and 7 with no value); dielectric constant κ 4% low and 23% (13 cases, and 1 with no value). Over amorphous materials of all sorts, they were 1% high and 2% for 50 bond lengths, and 1% high and 13% for 53 coordination numbers. The index did no better than predicting no change. No formation energy or thermal conductivity was compared.", "properties": {"Young's modulus": {"bar": "missed, with an error in a change of 31%, against a bar of 22% and 143% for predicting no change", "least_change_taken_as_resolved": "37%"}, "dielectric constant κ": {"bar": "missed, with an error in a change of 23%, against a bar of 15% and 40% for predicting no change", "least_change_taken_as_resolved": "27%"}, "mean bond length": {"bar": "missed, with an error in a change of 2.7% among films, against a bar of 2% and 22% for predicting no change", "least_change_taken_as_resolved": "4%"}, "mean coordination number": {"bar": "missed, with an error in a change of 13% (15% among films), against a bar of 10% and 69% for predicting no change", "least_change_taken_as_resolved": "17%"}}, "failed": {"refractive index": "an error in a change of 76%, against a bar of 3.5% and 18% for predicting no change"}}, "atoms_in_the_cell": {"C": 24, "H": 26, "Si": 69}, "density_g_per_cm3": 1.937, "youngs_modulus_gpa": 77.8, "mean_coordination": 3.871, "mean_bond_length_angstrom": 2.19, "formation_energy_ev_per_atom": 0.221, "pressure_gpa": -2.094, "bulk_modulus_gpa": 46.904, "shear_modulus_gpa": 31.793, "failures": [], "structure_from_the_learned_potential": {"cubic_cell_side_angstrom": 12.452, "positions_angstrom": {"C": [[11.112, 0.387, 5.678], [11.042, 5.68, 4.922], [7.836, 10.96, 6.881], [0.63, 10.538, 6.629], [7.341, 9.3, 4.159], [8.899, 8.41, 8.583], [10.273, 0.705, 11.811], [8.379, 12.061, 3.938], [7.017, 4.359, 2.755], [9.592, 12.402, 10.744], [5.527, 6.613, 4.1], [9.793, 0.817, 0.607], [10.033, 9.884, 5.698], [6.076, 6.875, 11.171], [8.423, 7.071, 7.977], [7.653, 11.01, 9.861], [0.941, 3.339, 1.704], [7.327, 2.886, 2.541], [8.627, 8.7, 11.606], [6.167, 7.832, 9.933], [8.426, 11.707, 10.932], [0.472, 3.771, 3.125], [10.794, 10.886, 8.212], [10.336, 6.801, 5.284]], "H": [[6.441, 2.336, 2.215], [8.943, 7.656, 11.671], [4.358, 1.533, 11.432], [0.898, 2.237, 1.732], [8.855, 0.355, 0.902], [10.302, 1.376, 1.387], [8.051, 8.983, 3.373], [8.845, 0.505, 4.336], [7.057, 6.727, 11.623], [9.849, 8.245, 9.112], [9.524, 9.32, 11.679], [8.0, 8.914, 0.023], [6.453, 11.191, 0.235], [8.056, 11.64, 11.952], [11.195, 0.376, 4.589], [6.674, 4.811, 1.816], [7.69, 2.413, 3.456], [7.343, 12.315, 3.694], [10.501, 9.836, 1.999], [10.134, 0.797, 5.934], [7.926, 4.911, 3.025], [8.664, 5.078, 9.968], [8.888, 11.794, 3.009], [5.772, 5.876, 10.838], [11.866, 1.071, 6.063], [8.09, 2.755, 1.771]], "Si": [[6.568, 6.918, 8.307], [12.101, 5.441, 3.358], [5.726, 4.727, 4.066], [4.477, 8.387, 9.128], [11.626, 5.707, 8.845], [1.623, 0.759, 8.37], [10.994, 8.503, 4.934], [8.576, 4.251, 6.649], [1.886, 11.958, 6.434], [3.883, 9.391, 12.345], [8.377, 10.614, 5.113], [5.323, 10.816, 1.116], [3.279, 5.709, 6.907], [3.818, 10.473, 4.228], [8.034, 12.199, 8.3], [2.596, 5.19, 10.379], [11.306, 11.135, 6.39], [12.099, 3.766, 7.533], [10.664, 3.959, 5.586], [8.669, 6.566, 6.142], [1.813, 3.871, 6.607], [1.263, 0.019, 11.897], [11.908, 1.606, 11.416], [11.627, 6.804, 1.573], [2.635, 6.932, 8.805], [0.681, 8.74, 5.99], [0.484, 7.739, 8.19], [3.115, 1.462, 0.038], [10.25, 0.053, 8.98], [5.802, 11.423, 9.435], [6.854, 7.678, 5.045], [4.051, 7.137, 5.233], [5.25, 7.556, 2.493], [4.149, 1.13, 3.879], [1.229, 9.421, 2.477], [1.737, 11.416, 9.841], [12.118, 3.683, 0.241], [1.872, 0.766, 4.434], [5.355, 8.427, 6.823], [11.052, 3.201, 3.273], [5.096, 1.684, 6.852], [0.307, 5.253, 10.941], [1.553, 9.35, 0.202], [3.848, 10.349, 10.179], [5.305, 4.947, 7.862], [6.001, 10.657, 7.175], [6.312, 3.675, 6.164], [0.116, 10.149, 8.484], [0.93, 6.99, 0.021], [2.43, 8.584, 4.409], [4.812, 7.219, 0.179], [2.983, 5.739, 0.148], [11.982, 1.748, 8.983], [7.747, 9.062, 9.994], [5.764, 9.699, 3.119], [10.305, 4.762, 1.447], [4.365, 11.978, 5.977], [3.139, 2.444, 7.881], [9.22, 5.488, 8.639], [3.982, 0.133, 1.742], [2.206, 11.551, 2.837], [4.202, 3.689, 9.54], [6.194, 1.193, 8.869], [2.79, 3.594, 1.229], [3.845, 3.442, 3.385], [9.331, 9.873, 7.488], [1.732, 3.152, 4.384], [11.413, 8.854, 2.667], [5.728, 2.479, 10.857]]}}, "structure_relaxed_by_dft": {"cubic_cell_side_angstrom": 12.452, "positions_angstrom": {"C": [[11.08, 0.381, 5.659], [11.068, 5.64, 4.964], [7.816, 10.938, 6.852], [0.614, 10.521, 6.62], [7.343, 9.258, 4.171], [8.897, 8.391, 8.578], [10.205, 0.767, 11.796], [8.389, 12.005, 3.859], [7.09, 4.375, 2.847], [9.563, 12.421, 10.729], [5.481, 6.635, 4.131], [9.611, 1.02, 0.525], [10.033, 9.864, 5.688], [6.135, 6.856, 11.192], [8.423, 7.042, 7.978], [7.641, 11.007, 9.846], [0.968, 3.358, 1.692], [7.347, 2.891, 2.622], [8.656, 8.728, 11.613], [6.187, 7.819, 9.951], [8.418, 11.7, 10.925], [0.49, 3.774, 3.128], [10.775, 10.871, 8.206], [10.346, 6.771, 5.297]], "H": [[6.494, 2.403, 2.136], [9.003, 7.691, 11.676], [4.27, 1.492, 11.411], [0.923, 2.25, 1.706], [8.615, 0.65, 0.766], [10.099, 1.604, 1.302], [8.054, 8.908, 3.393], [8.877, 0.466, 4.2], [7.129, 6.721, 11.627], [9.854, 8.224, 9.106], [9.537, 9.379, 11.661], [8.042, 8.933, 0.046], [6.533, 11.219, 0.314], [8.051, 11.602, 11.948], [11.179, 0.363, 4.567], [6.862, 4.877, 1.896], [7.536, 2.368, 3.566], [7.345, 12.254, 3.621], [10.446, 9.826, 1.976], [10.09, 0.784, 5.902], [8.004, 4.865, 3.22], [8.694, 5.016, 9.984], [8.869, 11.696, 2.922], [5.831, 5.852, 10.856], [11.821, 1.081, 6.053], [8.218, 2.743, 1.978]], "Si": [[6.568, 6.907, 8.322], [12.193, 5.49, 3.418], [5.717, 4.758, 4.068], [4.489, 8.372, 9.168], [11.63, 5.692, 8.838], [1.625, 0.75, 8.378], [10.997, 8.472, 4.914], [8.594, 4.213, 6.649], [1.841, 11.959, 6.437], [3.96, 9.404, 12.345], [8.387, 10.59, 5.081], [5.367, 10.823, 1.145], [3.269, 5.692, 6.922], [3.845, 10.464, 4.213], [8.04, 12.191, 8.265], [2.61, 5.155, 10.365], [11.284, 11.13, 6.379], [12.093, 3.74, 7.539], [10.671, 3.901, 5.569], [8.673, 6.534, 6.141], [1.802, 3.869, 6.6], [1.25, 12.384, 11.906], [11.899, 1.582, 11.47], [11.699, 6.79, 1.588], [2.645, 6.915, 8.811], [0.686, 8.708, 5.982], [0.48, 7.723, 8.18], [3.112, 1.473, 0.042], [10.239, 0.045, 8.961], [5.799, 11.431, 9.413], [6.846, 7.65, 5.058], [4.025, 7.148, 5.276], [4.95, 7.596, 2.535], [4.11, 1.153, 3.889], [1.177, 9.468, 2.548], [1.734, 11.404, 9.828], [12.127, 3.701, 0.235], [1.849, 0.772, 4.469], [5.346, 8.397, 6.855], [11.093, 3.176, 3.268], [5.095, 1.69, 6.759], [0.323, 5.263, 10.927], [1.648, 9.399, 0.287], [3.845, 10.351, 10.167], [5.302, 4.945, 7.875], [5.973, 10.632, 7.174], [6.307, 3.706, 6.151], [0.087, 10.131, 8.477], [0.969, 7.02, 12.449], [2.422, 8.571, 4.38], [4.876, 7.241, 0.182], [3.03, 5.785, 0.11], [11.982, 1.73, 9.002], [7.757, 9.062, 10.0], [5.769, 9.662, 3.13], [10.309, 4.783, 1.433], [4.319, 11.931, 6.009], [3.142, 2.415, 7.83], [9.224, 5.444, 8.646], [3.995, 0.133, 1.732], [2.224, 11.583, 2.854], [4.198, 3.653, 9.504], [6.22, 1.19, 8.766], [2.805, 3.652, 1.215], [3.851, 3.488, 3.384], [9.319, 9.845, 7.469], [1.737, 3.163, 4.375], [11.366, 8.848, 2.64], [5.766, 2.42, 10.769]]}}, "run_times": ["melt and quenches on learned NEPs in LAMMPS, and an anneal on PET-MAD-S 1.6, 6 runs (117 to 119 atoms): 4,196 to 8,989 s each on 4 vCPUs (AMD EPYC).", "r²SCAN+rVV10 relaxation in VASP, 6 runs (117 to 119 atoms): 491 to 2,483 s each on 16 vCPUs (AMD EPYC, Intel Xeon).", "r²SCAN response to a field in VASP, 4 runs (117 to 119 atoms): 1,793 to 1,893 s each on 16 vCPUs (AMD EPYC).", "r²SCAN+rVV10 force constants in VASP, 4 runs (117 to 119 atoms): 738 to 928 s each on 16 vCPUs (AMD EPYC, Intel Xeon).", "r²SCAN+rVV10 elastic constants in VASP, 6 runs (117 to 119 atoms): 904 to 1,941 s each on 16 vCPUs (AMD EPYC, Intel Xeon).", "HSE06 levels in VASP, 4 runs (117 to 119 atoms): 106 to 222 s each on 16 vCPUs (AMD EPYC, Intel Xeon).", "r²SCAN optical spectrum in VASP, 4 runs (117 to 119 atoms): 557 to 916 s each on 16 vCPUs (AMD EPYC)."]}